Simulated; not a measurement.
{"formula": "Sc6SeS5", "space_group": "C2/m", "property": "plasma frequency and Fermi velocity", "method": {"name": "r²SCAN", "program": "The DFT code and BoltzTraP2 26.3.1", "known_error": "In our tests on 28 metals, its plasma frequencies missed the measured ones by 13% in the median and were mostly too high, most of all in the magnets Fe and FeSn, at 1.7 and 2.6 times the measured."}, "notes": ["BoltzTraP2 interpolated the bands from 1957 irreducible k-points. The sums over the Fermi surface are at 300 K, without spin–orbit coupling. The plasma frequency is Drude's, unscreened. All electrons are taken to have one mean free path λ, which isn't calculated. Correlations that make electrons heavier are left out."], "values": {"plasma_frequency_eV": 4.15, "rms_fermi_velocity_1e5_m_per_s": 5.05, "resistivity_times_mean_free_path_1e-16_ohm_m2": 15.5, "lowest_plasma_frequency_eV": 3.36, "highest_plasma_frequency_eV": 4.64, "resistivity_times_mean_free_path_along_best_axis_1e-16_ohm_m2": 12.8, "resistivity_times_mean_free_path_along_worst_axis_1e-16_ohm_m2": 21.8}, "structure": {"cell": {"a": 6.432, "b": 11.148, "c": 6.439, "beta": 109.48}, "sites": [["Sc", "4i", 0.2545, 0, 0.735], ["Sc", "8j", 0.2395, 0.3273, 0.7329], ["Se", "2a", 0, 0, 0], ["S", "2d", 0, 0.5, 0.5], ["S", "4g", 0, 0.3331, 0], ["S", "4h", 0, 0.1626, 0.5]], "relaxed_in": "r²SCAN", "starting_structure": "a calculated one from the Alexandria database"}, "ground_state": {"method": "r²SCAN", "program": "dft", "energy_above_hull_meV_per_atom": 31, "magnetic_order": "none"}, "notes_on_the_results": {"notes": ["The plasma frequency is 4.64 eV at 5° from a, 4.35 along b and 3.36 at 5° from the normal to the ab plane, with a root mean square of 4.15.", "The resistivity times λ is 12.8 × 10⁻¹⁶ Ω m² at 6° from a, 14.3 along b and 21.8 at 6° from the normal to the ab plane, with a harmonic mean of 15.5."]}, "run_times": {"this_property": ["r²SCAN single point with band energies, 8 runs (12 atoms, 6×6×6 k-mesh): from 9 s (bands at 100 k-points) to 28 s (bands at 978 k-points) on 16 vCPUs, summing to 2.5 min.", "BoltzTraP2, band interpolation and Boltzmann transport, 4 runs (12 atoms, 7 bands): from 3 s (100 irreducible k-points) to 17 s (1,957 irreducible k-points) on 4 vCPUs (Intel Xeon), summing to 30 s.", "Together these used 43 vCPU-minutes."]}}